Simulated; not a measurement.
{"formula": "Ce2PoO6", "space_group": "P-3m1", "property": "spin–orbit splittings at the band edges", "method": {"name": "r²SCAN with spin–orbit coupling", "program": "dft", "known_error": "In our tests on 11 semiconductors with no atom heavier than tellurium, r²SCAN's split-off energies were typically 5% under the measured ones (in Carrier and Wei, arXiv:cond-mat/0403409), while its gaps are usually too narrow, and its spin splittings have had only one test against measurement (Sakano et al., arXiv:1205.3005)."}, "notes": ["The bands, and so the gap, were made self-consistent with spin–orbit coupling, with no atom moved.", "The crystal has an inversion, which with time reversal keeps every level twofold, so no band's spins are split.", "The remaining notes are on the crystal's structure and ground state.", "Nearly all the compounds of Po from which the hull is built are copies of like elements' compounds, so a missing competing phase is likelier than usual.", "With spin–orbit coupling a gap in r²SCAN is usually too narrow, so it needn't be nearer the real one than the gap without."], "caution": "The crystal's structure or ground state is in some doubt; see the notes after the results.", "values": {"r²SCAN_gap_without_the_coupling_eV": 1.8, "r²SCAN_gap_with_the_coupling_eV": 1.69, "valence_top_at": "M", "conduction_bottom_at": "L", "valence_spin_splitting_meV": 0, "valence_spin_splitting_coefficient_α_eV_Å": 0, "conduction_spin_splitting_meV": 0, "conduction_spin_splitting_coefficient_α_eV_Å": 0}, "structure": {"cell": {"a": 3.85, "c": 9.405}, "sites": [["Ce", "2d", "1/3", "2/3", 0.3333], ["Po", "1a", 0, 0, 0], ["O", "2c", 0, 0, 0.2486], ["O", "2d", "1/3", "2/3", 0.0814], ["O", "2d", "1/3", "2/3", 0.5835]], "relaxed_in": "r²SCAN", "starting_structure": "a guess, made by putting other elements into another crystal's structure, with its cell estimated from like compounds, by learned potentials and a fit to DFT's volumes"}, "ground_state": {"method": "r²SCAN", "program": "dft", "energy_above_hull_meV_per_atom": 23, "magnetic_order": "none"}, "notes_on_the_results": {"notes": ["Without the coupling, neither edge is a threefold level that lies clear of the other bands, so no split-off energy is given.", "The remaining notes are on the crystal's structure and ground state.", "Spin–orbit coupling narrows the gap in r²SCAN little, if at all. In our tests on such compounds of Pb, Bi or Po, that gap was typically 20 to 30% narrower than HSE06's, which may itself be too wide."]}, "run_times": {"this_property": ["r²SCAN+SOC single point with band energies (9 atoms, 72 k-points, with a search for the band edges over many further k-points): 51 s on 16 vCPUs (Intel Xeon)."]}}